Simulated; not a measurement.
{"formula": "Cs3K3MnCl8", "space_group": "R-3m", "property": "magnetic ground state among collinear orders", "method": {"name": "r²SCAN+U+rVV10 (U = 1.7 eV on Mn)", "program": "dft", "known_error": "On oxides and halides with a U in our tests, it told rightly whether a magnet has a net moment or is an antiferromagnet in 158 of 184, missed measured ordered moments by 0.3 μB on average, and gave an order to 10 of 11 that really have none. Its competing phases and elements may have used any of our builds. Put on one zero, their energies agreed within 0.13 meV per atom in nine of ten, but about one magnetic run in fifty ended in another state."}, "notes": ["The moments are spins alone, and a site's is that within a sphere whose radius is about 0.4 of its atom's shortest bond.", "In our tests on five chlorides and bromides, the gap in r²SCAN with a U was up to 1.5 eV too narrow."], "caution": "Some of these results are doubtful; see the notes after them.", "values": {"magnetic_order": "ferromagnetic", "kind_of_order_is_decided_in_this_method": false, "net_moment_μB_per_formula_unit": 5.0, "magnetisation_T": 0.11, "site_moments_μB": {"Mn": 4.55}}, "structure": {"cell": {"a": 8.85, "c": 23.604}, "sites": [["Cs", "9d", 0.5, 0, 0.5], ["K", "9e", 0.5, 0, 0], ["Mn", "3a", 0, 0, 0], ["Cl", "6c", 0, 0, 0.2606], ["Cl", "18h", 0.1397, 0.8603, 0.0622]], "relaxed_in": "r²SCAN+U+rVV10 (U = 1.7 eV on Mn)", "starting_structure": "a calculated one from the Alexandria database"}, "ground_state": {"method": "r²SCAN+U+rVV10", "program": "dft", "energy_above_hull_meV_per_atom": 59}, "notes_on_the_results": {"notes": ["The magnetic order is undecided, since the lowest states are too close to rank with confidence. One of them has opposed spins and no net moment, and the values are for another. The spins lie 8.9 Å or more apart and hardly couple, so they would be paramagnetic at all but the lowest temperatures.", "This is the lowest state found from four collinear starts. With the full k-points, and relaxed only where that promised a gain, the best other state, in which the share of Mn–Mn pairs that are opposed is 2/3 at 8.85 Å and 2/3 at 9.38 Å, lies within 0.1 meV per Mn of it. The gap depends on the order: in r²SCAN+U+rVV10 and on the same k-points, another state, with opposed spins and no net moment, has a gap that is 0.10 eV wider."]}}